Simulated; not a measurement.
{"formula": "LuVO4", "space_group": "I4_1/amd", "property": "the optical frequencies, with the atoms that move in each", "method": {"name": "lattice dynamics at Γ, starting from the crystal as relaxed in revPBE", "program": "our DFT code", "run_in": "revPBE", "as_run": ["Our DFT code calculated the vibrations at Γ by perturbation theory in revPBE, for the relaxed crystal."], "in_general": "The harmonic frequencies at the zone centre of the primitive cell are calculated in the ground state's own method and magnetic order, for a metal or an insulator. They leave out the longitudinal shift, anharmonicity and the rest of the zone, so they can't show that a crystal is stable. Against 15 or more crystals' measurements, r²SCAN's and HSE06's highest frequency was typically 2 or 3% off, more if soft. Our DFT code gives the force constants, or VASP the forces on displaced atoms, from which our own scripts take them. The scripts impose the crystal's symmetry and the acoustic sum rule, and find the modes."}, "notes": ["Our DFT code calculated the vibrations at Γ by perturbation theory in revPBE, for the relaxed crystal."], "structure": {"origin_choice": 2, "cell": {"a": 7.15, "c": 6.295}, "sites": [["Lu", "4a", 0, 0.75, 0.125], ["V", "4b", 0, 0.25, 0.375], ["O", "16h", 0, 0.0641, 0.2004]], "relaxed_in": "revPBE", "starting_structure": "a measured one from the Crystallography Open Database"}, "values": {"lowest_optical_vibration_at_Γ_in_cm⁻¹": 94, "highest_vibration_at_Γ_without_the_longitudinal_shift_in_cm⁻¹": 868}, "notes_on_the_results": {"notes": ["Optical vibrations at Γ in cm⁻¹, each with the element that has the largest share of its kinetic energy: 94 (×2, 88% Lu), 101 (98% Lu), 111 (100% O), 156 (×2, 83% O), 159 (×2, 37% Lu), 165 (50% O), 187 (100% O), 215 (×2, 55% O), 219 (×2, 97% O), 249 (52% O), 261 (100% O), 304 (×2, 84% O), 348 (100% O), 355 (100% O), 380 (×2, 86% O), 421 (66% O), 431 (100% O), 464 (80% O), 751 (×2, 67% O), 779 (61% O), 790 (68% O), 807 (×2, 70% O), 849 (100% O), 868 (100% O). In a polar crystal these are the transverse frequencies.", "Each element's frequency in cm⁻¹, if one of its atoms moved in every primitive cell, all in step, with the other atoms held, as a root mean square over sites and directions: Lu 115, V 492 and O 476. The root mean square of all the frequencies at Γ, with the three acoustic ones as zero, is 440 cm⁻¹."]}, "run_times": {"this_calculation": ["Our DFT code, revPBE DFPT Γ-point phonons with their ground state (12 atoms, 5×5×5 k-mesh): 10 s on 16 vCPUs (AMD EPYC)."]}}